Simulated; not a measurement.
{"formula": "KAuPSe2S", "space_group": "C2/m", "property": "band gap", "method": {"name": "HSE06, without phonons or spin–orbit coupling, but for the values that name the coupling", "program": "dft", "known_error": "In our tests on 150 semiconductors to which it gave 1 to 4 eV, HSE06 missed the measured gap by 0.3 eV on average, and was up to about 1 eV too narrow in ionic ones."}, "notes": ["HSE06's band edges were sought on its k-mesh, at points where the ground state's bands lie at or near their edges, and where its own levels pointed to a narrower gap. So a place that symmetry doesn't fix is usually taken from those bands, and is only rough.", "The change that spin–orbit coupling makes to the gap is from HSE06 made self-consistent with it.", "Coordinates of k are in the reciprocal axes of the conventional cell."], "values": {"band_gap_eV": 1.86, "gap_type": "indirect", "valence_top_at": "near k = (0.44, 0, −0.23)", "conduction_bottom_at": "near k = (0.35, 0, −0.51)", "least_direct_gap_eV": 2.0, "least_direct_gap_at": "near k = (0.38, 0, −0.44)", "band_gap_with_spin_orbit_eV": 1.83, "least_direct_gap_with_spin_orbit_eV": 1.97}, "structure": {"cell": {"a": 11.931, "b": 7.139, "c": 8.058, "beta": 115.17}, "sites": [["K", "4i", 0.2005, 0, 0.7569], ["Au", "4g", 0, 0.2327, 0], ["P", "4i", 0.4768, 0, 0.3489], ["Se", "8j", 0.0779, 0.244, 0.3297], ["S", "4i", 0.2949, 0, 0.2021]], "relaxed_in": "r²SCAN+rVV10", "starting_structure": "a calculated one from the Open Quantum Materials Database"}, "ground_state": {"method": "r²SCAN+rVV10", "program": "dft", "energy_above_hull_meV_per_atom": 3, "band_gap_eV": 1.32, "band_gap_with_spin_orbit_eV": 1.29, "magnetic_order": "none"}, "notes_on_the_results": {"notes": ["At their nearest, the two edges' k-points lie 0.26 Å⁻¹ apart."]}, "run_times": {"this_property": ["HSE06 single point with band energies, 2 runs (12 atoms): 15 s (16 k-points, bands at 3 k-points) and 25 s (48 k-points, bands at 6 k-points) on 16 vCPUs (AMD EPYC).", "HSE06+SOC single point with band energies (12 atoms, 16 k-points, bands at 3 k-points): 1.9 min on 16 vCPUs (Intel Xeon).", "Together these used 42 vCPU-minutes."]}}